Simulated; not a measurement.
{"title": "SiH₂Cl₂(g) → SiH₂Cl* + Cl*, at the two atoms of one dimer (bare Si and bare Ge) on otherwise H-covered Si₀.₇₅Ge₀.₂₅(001)-2×1, strained to the lattice of Si (−1.0%)", "sort": "dissociative adsorption", "process": "epitaxy on Si₀.₇₅Ge₀.₂₅ from the vapour, or its doping, pretreatment or contamination", "equation": "SiH₂Cl₂(g) → SiH₂Cl* + Cl*", "surface": "H-covered Si₀.₇₅Ge₀.₂₅(001)-2×1, strained to the lattice of Si (−1.0%): rows of dimers, eight to a cell. Each dangling bond bears H, except at the reacting site. The site is the two atoms of one dimer (Si and Ge), which are bare. What it costs to uncover a site isn't counted. In the equation, * marks a group on the surface.", "molecules": ["dichlorosilane"], "series": [{"series": "dissociative adsorption, as the crystal changes (reaction: SiH₂Cl₂(g) → SiH₂Cl* + Cl*; face: (001)-2×1; cover of the other sites: H; strain: that of growth on Si; at the two atoms of one dimer (bare Si and bare Ge))", "what_changes": "the crystal", "here": "Si₀.₇₅Ge₀.₂₅"}, {"series": "dissociative adsorption, as the site's atoms change (reaction: SiH₂Cl₂(g) → SiH₂Cl* + Cl*; crystal: Si₀.₇₅Ge₀.₂₅; face: (001)-2×1; cover of the other sites: H; site: the two atoms of one dimer; strain: that of growth on Si)", "what_changes": "the site's atoms", "here": "at the two atoms of one dimer (bare Si and bare Ge)"}, {"series": "dissociative adsorption, as the reaction changes (crystal: Si₀.₇₅Ge₀.₂₅; face: (001)-2×1; cover of the other sites: H; strain: that of growth on Si; at the two atoms of one dimer (bare Si and bare Ge))", "what_changes": "the reaction", "here": "SiH₂Cl₂(g) → SiH₂Cl* + Cl*"}], "method": {"slab": "The slab has 7 atomic layers, and was built, before its strain, at the weighted mean of the r²SCAN+rVV10 lattice constants of Si and Ge. Its atoms are in one fixed random arrangement, apart from the site's, and other arrangements would give other values. Its lowest two layers are held, as is the underside's ending of H. The top's reconstruction and cover were chosen, and weren't tested against others. For this record DFT relaxed all but the 64 held atoms of the slab's 158 (Ge₂₈Si₈₄H₄₆), in a periodic cell of 15.37 by 15.37 Å at 90° (2.36 nm²) that is 27.5 Å high.", "dft": "Plane-wave PAW DFT in our DFT code, with a cutoff of 510 eV (around which the plane waves fade out), the single k-point (0.25, 0.25), Gaussian smearing of 0.02 eV and a dipole correction. Each gas is one molecule in a box, at the same cutoff. Structures were converged on r²SCAN+rVV10's own forces, to 0.03 eV/Å unless a doubt says otherwise, by our optimiser, in which a learned potential only chooses the next point. Each energy is then a single point with a search for lower electronic states, magnetic ones included. The values in HSE06-D3(BJ), rev-vdW-DF2, RPBE and ωB97M-V are such single points on r²SCAN+rVV10's structures, and not those methods' own minima or saddles. RPBE has no dispersion term, so can put a state that dispersion binds, as it does a large adsorbed molecule, far too high.", "search": "Paths were searched with the potential PET-MAD (PET-MAD-S 1.6, learned from r²SCAN without spin), with D3(BJ) added. From 2 choices of reacting atoms it relaxed 112 poses with the bonds half made, tried to climb from 17 of them to saddles, and drove the bonds from 10 other starts, and found 9 paths, repeats included. The choices were of these sorts: SiH₂Cl goes to the Si atom and Cl to the Ge atom; SiH₂Cl goes to the Ge atom and Cl to the Si atom. 3 of the lowest paths were then tried in DFT. The record gives one that runs downhill from the gas if there is one, and otherwise the lowest, preferring those without side reactions. Each saddle has a negative curvature in DFT, and was followed down on both sides. A lower path, or another reaction altogether, may exist. Any barrier between the gas and the path's start wasn't searched for in DFT.", "zero_point_terms": "They are harmonic, from the vibrations of 11 atoms at and around the reacting bonds, with all the others held. Each is for r²SCAN+rVV10's own states, and needn't suit a method whose value is between others.", "warnings": "The optimiser's points go through the program's interface for dynamics, which can warn of a trajectory's energy whenever the search jumps to an unrelated structure. A real change of electronic state at a given structure shows against its single point, and is then listed as a doubt."}, "known_errors": ["This sort of step missed our check against measurements. Against 3 measured activation energies of hydrides' and HCl's sticking on Si(001) and Ge(001), with zero-point terms added and the lowest of our mechanisms for each, r²SCAN+rVV10 was off by 0.33 eV on average (98% of their mean size), and too low in each. On the same structures the error was 0.26 eV (77%) in HSE06-D3(BJ), 0.21 eV (62%) in rev-vdW-DF2, 0.19 eV (57%) in RPBE. An apparent activation energy of sticking is only a rough measure of the saddle's energy from the gas.", "In 94 random steps of this kind, a second search with two to four times the tries found a path more than 0.1 eV lower, or one with no barrier, in 6, where barriers averaged 1.0 eV. Six slower ones hadn't ended, and neither search can find a mechanism that wasn't among its routes.", "On our structures, mostly of non-metals, VASP's single points repeated 133 of r²SCAN+rVV10's barriers to 0.008 eV on average (1% of their mean size), and 159 reaction energies to 0.012 eV (1%). A finer k-mesh moved such values by under 0.01 eV on average (under 1%), and by 0.17 eV at most.", "Energies are electronic ones, extrapolated to no smearing, with no zero-point, thermal or entropy terms and no spin–orbit coupling. They hold for this slab and coverage, and the slab's size wasn't varied for this case."], "doubts": ["Some of these results are doubtful; see the notes after them."], "reacting_bonds": {"site_and_mechanism": "SiH₂Cl goes to the Ge atom and Cl to the Si atom", "bonds_to_form": ["Si159–Ge12", "Cl160–Si11"], "bonds_to_break": ["Si159–Cl160"]}, "outcome": "One saddle was found on the path.", "values": [{"quantity": "barrier", "definition": "The energy of the saddle less that of the path's start.", "eV": {"r²SCAN+rVV10": 0.13, "HSE06-D3(BJ)": 0.14, "rev-vdW-DF2": 0.2, "RPBE": 0.21, "ωB97M-V": 0.23}, "agreement": "The slab's 4 methods with dispersion span 0.10 eV, or 77% of r²SCAN+rVV10's value.", "zero_point_term_to_add_eV": {"r²SCAN+rVV10": -0.01}}, {"quantity": "saddle's energy from the gas", "definition": "The energy of the saddle less that of the reactants apart. It's negative where the saddle lies below the gas's level.", "eV": {"r²SCAN+rVV10": -0.28, "HSE06-D3(BJ)": -0.4, "rev-vdW-DF2": -0.18, "RPBE": 0.35, "ωB97M-V": -0.33}, "agreement": "The slab's 4 methods with dispersion agree on the sign, and span 0.22 eV, or 79% of r²SCAN+rVV10's value. RPBE, without dispersion, has the opposite sign to r²SCAN+rVV10.", "zero_point_term_to_add_eV": {"r²SCAN+rVV10": 0.0}}, {"quantity": "reverse barrier", "definition": "The energy of the saddle less that of the path's end.", "eV": {"r²SCAN+rVV10": 1.85, "HSE06-D3(BJ)": 1.9, "rev-vdW-DF2": 1.69, "RPBE": 1.63, "ωB97M-V": 1.94}, "agreement": "The slab's 4 methods with dispersion span 0.25 eV, or 14% of r²SCAN+rVV10's value.", "zero_point_term_to_add_eV": {"r²SCAN+rVV10": -0.02}}, {"quantity": "largest rise", "definition": "Each method's own largest rise from one state to a later one, between the reactants and the products, among the states that it calculated. In r²SCAN+rVV10 it's from the path's start to the saddle.", "eV": {"r²SCAN+rVV10": 0.13, "HSE06-D3(BJ)": 0.14, "rev-vdW-DF2": 0.2, "RPBE": 0.35, "ωB97M-V": 0.23}, "agreement": "The slab's 4 methods with dispersion span 0.10 eV, or 77% of r²SCAN+rVV10's value.", "zero_point_term_to_add_eV": {"r²SCAN+rVV10": -0.01}}, {"quantity": "adsorption energy", "definition": "The energy of the path's start less that of the reactants apart. It's negative where the gas binds, before it reacts. Only places near the reacting sites were searched.", "eV": {"r²SCAN+rVV10": -0.41, "HSE06-D3(BJ)": -0.54, "rev-vdW-DF2": -0.39, "RPBE": 0.14, "ωB97M-V": -0.55}, "agreement": "The slab's 4 methods with dispersion agree on the sign, and span 0.16 eV, or 39% of r²SCAN+rVV10's value. RPBE, without dispersion, has the opposite sign to r²SCAN+rVV10.", "zero_point_term_to_add_eV": {"r²SCAN+rVV10": 0.01}}, {"quantity": "reaction energy", "definition": "The energy of the path's end less that of the reactants apart. It's negative where the step releases energy. The product is the minimum in which this path ends, and may not be the lowest.", "eV": {"r²SCAN+rVV10": -2.13, "HSE06-D3(BJ)": -2.3, "rev-vdW-DF2": -1.87, "RPBE": -1.28, "ωB97M-V": -2.27}, "agreement": "The slab's 4 methods with dispersion agree on the sign, and span 0.43 eV, or 20% of r²SCAN+rVV10's value. RPBE, without dispersion, has the same sign as r²SCAN+rVV10.", "zero_point_term_to_add_eV": {"r²SCAN+rVV10": 0.02}}], "rate_constants": {"about": "log₁₀ of rates in s⁻¹ over one saddle at one site, by harmonic transition-state theory. Each takes its method's energies, and r²SCAN+rVV10's quantum vibrations of the atoms that the zero-point terms cover, with those under 50 cm⁻¹ raised to that. The spread is that of the methods with dispersion. It isn't the whole error, since tunnelling, other paths, anharmonic motion and the other atoms' entropy are left out. None is given where a barrier is too low for the theory, or from a molecule that the method binds by under 3kT. They haven't been checked against measurements, and aren't rates of growth or etching.", "tables": [{"of": "From the gas over the saddle. It's for a free site and an ideal gas at 1 Torr, and holds while adsorbed molecules mostly desorb again. None is given where they would mostly fill the site.", "rates": [{"celsius": 400, "log10_per_second": {"r²SCAN+rVV10": 2.5, "HSE06-D3(BJ)": 3.5, "rev-vdW-DF2": 1.8, "RPBE": -2.2, "ωB97M-V": 2.9}, "spread_in_decades": 1.7}, {"celsius": 600, "log10_per_second": {"r²SCAN+rVV10": 2.3, "HSE06-D3(BJ)": 3.0, "rev-vdW-DF2": 1.7, "RPBE": -1.4, "ωB97M-V": 2.6}, "spread_in_decades": 1.3}, {"celsius": 800, "log10_per_second": {"r²SCAN+rVV10": 2.1, "HSE06-D3(BJ)": 2.7, "rev-vdW-DF2": 1.7, "RPBE": -0.8, "ωB97M-V": 2.4}, "spread_in_decades": 1.0}, {"celsius": 1000, "log10_per_second": {"r²SCAN+rVV10": 2.1, "HSE06-D3(BJ)": 2.6, "rev-vdW-DF2": 1.7, "RPBE": -0.4, "ωB97M-V": 2.3}, "spread_in_decades": 0.9}]}, {"of": "From the path's start over the saddle. The molecule can desorb instead, so this doesn't rank gases by how readily they react.", "rates": [{"celsius": 400, "log10_per_second": {"r²SCAN+rVV10": 10.8, "HSE06-D3(BJ)": 10.7, "rev-vdW-DF2": 10.2, "RPBE": null, "ωB97M-V": 10.1}, "spread_in_decades": 0.7}, {"celsius": 600, "log10_per_second": {"r²SCAN+rVV10": 11.0, "HSE06-D3(BJ)": 10.9, "rev-vdW-DF2": 10.6, "RPBE": null, "ωB97M-V": 10.4}, "spread_in_decades": 0.6}, {"celsius": 800, "log10_per_second": {"r²SCAN+rVV10": 11.1, "HSE06-D3(BJ)": 11.1, "rev-vdW-DF2": 10.8, "RPBE": null, "ωB97M-V": 10.7}, "spread_in_decades": 0.4}, {"celsius": 1000, "log10_per_second": {"r²SCAN+rVV10": 11.2, "HSE06-D3(BJ)": 11.2, "rev-vdW-DF2": 10.9, "RPBE": null, "ωB97M-V": 10.8}, "spread_in_decades": 0.4}]}, {"of": "Backwards from the path's end over the saddle.", "rates": [{"celsius": 400, "log10_per_second": {"r²SCAN+rVV10": -1.6, "HSE06-D3(BJ)": -2.0, "rev-vdW-DF2": -0.4, "RPBE": 0.0, "ωB97M-V": -2.2}, "spread_in_decades": 1.8}, {"celsius": 600, "log10_per_second": {"r²SCAN+rVV10": 1.6, "HSE06-D3(BJ)": 1.3, "rev-vdW-DF2": 2.5, "RPBE": 2.8, "ωB97M-V": 1.1}, "spread_in_decades": 1.4}, {"celsius": 800, "log10_per_second": {"r²SCAN+rVV10": 3.6, "HSE06-D3(BJ)": 3.3, "rev-vdW-DF2": 4.3, "RPBE": 4.6, "ωB97M-V": 3.2}, "spread_in_decades": 1.1}, {"celsius": 1000, "log10_per_second": {"r²SCAN+rVV10": 4.9, "HSE06-D3(BJ)": 4.7, "rev-vdW-DF2": 5.6, "RPBE": 5.8, "ωB97M-V": 4.6}, "spread_in_decades": 1.0}]}]}, "states": {"about": "All of these are r²SCAN+rVV10's, unless a key names another method. An atom's number is its place in the cell, and a bonded neighbour is any atom within about 1.3 times the sum of the covalent radii, which at a saddle can be a mere contact. Energies count from the surface before the step, with any arriving gas far away. An imaginary wavenumber is from DFT's curvature along a direction that the optimiser's model gave, so its size is a lower limit. Stiff vibrations are the harmonic ones above 1300 cm⁻¹, of the atoms around the reacting bonds alone. Bader's charges are left out where their basins were doubtful, and on a slab with covalent bonds between like atoms, where their signs can mislead. Löwdin's are on another scale, and are too positive by the electrons that their orbitals miss, as their mean shows. A slab's gap and edges are those of the whole thin slab at its k-points, surface states and underside included, so they aren't the material's own. Those points omit Γ, so they can overstate even the slab's gap, and serve only to compare states. Where a molecule has no bound empty level, its LUMO is a state of its box. The dipole is the whole cell's, and is positive where its positive end is on top.", "in_order": [{"state": "the surface before the step", "is": "a minimum", "bonded_neighbours_Å": {"Si11": "Si27 2.32, Ge23 2.35, Ge12 2.39", "Ge12": "Si11 2.39, Si24 2.46, Si28 2.46"}, "loewdin_charges_e": {"Si11": 0.28, "Ge12": -0.19, "mean of all atoms": 0.04}, "gap_eV": {"r²SCAN+rVV10": 1.24, "HSE06-D3(BJ)": 1.66}, "band_edges_from_the_vacuum_eV": {"r²SCAN+rVV10": {"highest_filled": -5.2, "lowest_empty": -3.96}, "HSE06-D3(BJ)": {"highest_filled": -5.4, "lowest_empty": -3.74}}, "dipole_e_Å": 0.17}, {"state": "the arriving gas", "is": "a molecule of SiH₂Cl₂", "lengths_Å": {"Si159–Cl160": 2.04}, "stiff_vibrations_per_cm": [2268, 2280], "bonded_neighbours_Å": {"Si159": "H162 1.47, H163 1.47, Cl160 2.04, Cl161 2.04", "Cl160": "Si159 2.04"}, "loewdin_charges_e": {"Si159": 0.97, "Cl160": -0.24, "mean of all atoms": 0.07}, "homo_lumo_gap_eV": {"r²SCAN+rVV10": 7.38, "HSE06-D3(BJ)": 8.03}}, {"state": "the path's start", "is": "a minimum", "energy_eV": -0.41, "lengths_Å": {"Si159–Ge12": 3.6, "Cl160–Si11": 2.66, "Si159–Cl160": 2.1}, "stiff_vibrations_per_cm": [2287, 2319], "bonded_neighbours_Å": {"Si11": "Si27 2.32, Ge23 2.36, Ge12 2.44, Cl160 2.66", "Ge12": "Si11 2.44, Si28 2.45, Si24 2.45", "Si159": "H163 1.47, H162 1.47, Cl161 2.04, Cl160 2.10", "Cl160": "Si159 2.10, Si11 2.66"}, "loewdin_charges_e": {"Si11": 0.29, "Ge12": -0.27, "Si159": 0.94, "Cl160": -0.14, "mean of all atoms": 0.04}, "gap_eV": {"r²SCAN+rVV10": 1.62, "HSE06-D3(BJ)": 2.05}, "dipole_e_Å": 0.41}, {"state": "the saddle", "is": "a saddle", "energy_eV": -0.28, "lengths_Å": {"Si159–Ge12": 2.84, "Cl160–Si11": 2.33, "Si159–Cl160": 2.22}, "angles_deg": {"Cl160–Si159–Ge12": 83, "Si159–Cl160–Si11": 102}, "imaginary_wavenumber_per_cm": 63, "stiff_vibrations_per_cm": [2237, 2294], "bonded_neighbours_Å": {"Si11": "Si27 2.32, Cl160 2.33, Ge23 2.36, Ge12 2.41", "Ge12": "Si11 2.41, Si24 2.42, Si28 2.42, Si159 2.84", "Si159": "H163 1.47, H162 1.47, Cl161 2.10, Cl160 2.22, Ge12 2.84", "Cl160": "Si159 2.22, Si11 2.33"}, "loewdin_charges_e": {"Si11": 0.31, "Ge12": -0.26, "Si159": 0.83, "Cl160": -0.07, "mean of all atoms": 0.04}, "gap_eV": {"r²SCAN+rVV10": 1.9, "HSE06-D3(BJ)": 2.34}, "dipole_e_Å": 0.03}, {"state": "the path's end", "is": "a minimum", "energy_eV": -2.13, "lengths_Å": {"Si159–Ge12": 2.37, "Cl160–Si11": 2.08, "Si159–Cl160": 4.01}, "stiff_vibrations_per_cm": [2210, 2223], "bonded_neighbours_Å": {"Si11": "Cl160 2.08, Si27 2.34, Ge23 2.37, Ge12 2.44", "Ge12": "Si159 2.37, Si28 2.39, Si24 2.40, Si11 2.44", "Si159": "H162 1.48, H163 1.48, Cl161 2.06, Ge12 2.37", "Cl160": "Si11 2.08"}, "loewdin_charges_e": {"Si11": 0.42, "Ge12": -0.14, "Si159": 0.67, "Cl160": -0.24, "mean of all atoms": 0.04}, "gap_eV": {"r²SCAN+rVV10": 1.96, "HSE06-D3(BJ)": 2.41}, "dipole_e_Å": 0.01}]}, "structures": {"about": "Positions in Å of the reacting groups and the atoms that hold them, with the vacuum along +z. The slab is periodic in its plane, so two bonded atoms may be printed a cell apart. The minima and saddles are r²SCAN+rVV10's.", "the path's start": "Si11 8.73 7.74 14.86; Ge12 11.08 7.71 15.52; Ge23 7.79 5.77 13.94; Si24 11.41 5.83 13.97; Si27 7.83 9.65 13.89; Si28 11.43 9.55 13.94; Si159 9.04 7.01 18.41; Cl160 7.50 7.79 17.21; Cl161 8.14 6.41 20.13; H162 9.59 5.85 17.70; H163 9.97 8.11 18.70", "the saddle": "Si11 8.62 7.74 14.92; Ge12 10.98 7.70 15.38; Ge23 7.78 5.75 13.95; Si24 11.43 5.79 13.96; Si27 7.82 9.66 13.90; Si28 11.44 9.58 13.94; Si159 10.15 7.63 18.09; Cl160 8.12 7.79 17.19; Cl161 9.33 7.57 20.03; H162 10.72 6.28 18.01; H163 10.88 8.90 18.16", "the path's end": "Si11 8.41 7.74 15.14; Ge12 10.85 7.69 15.19; Ge23 7.79 5.78 13.95; Si24 11.42 5.74 13.92; Si27 7.83 9.64 13.92; Si28 11.44 9.64 13.92; Si159 11.62 7.60 17.42; Cl160 7.62 7.74 17.07; Cl161 10.93 9.23 18.48; H162 11.12 6.37 18.09; H163 13.10 7.62 17.48"}, "notes_on_the_results": {"doubts": ["One of the potential's lowest adsorbed complexes reacted as DFT relaxed it, by this step or another, so there may be a way with no barrier, or a deeper well before the saddle."]}, "run_times": ["relaxations with the learned potential PET-MAD and D3(BJ) (158 atoms): 57 s on 8 vCPUs (AMD EPYC).", "r²SCAN+rVV10 relaxation in our DFT code, with the learned potential PET-MAD choosing the steps, 6 runs (158 to 163 atoms): 72 to 311 s each on 16 vCPUs (AMD EPYC).", "r²SCAN+rVV10 single point in our DFT code, with a search for lower electronic states, 9 runs (158 to 163 atoms): 163 to 219 s each on 16 vCPUs (AMD EPYC).", "search for the step's paths with the learned potential PET-MAD and D3(BJ) (163 atoms): 3,134 s on 16 vCPUs (AMD EPYC).", "r²SCAN+rVV10 relaxation of a molecule in our DFT code, with the learned potential PET-MAD choosing the steps (5 atoms): 17 s on 8 vCPUs (AMD EPYC).", "r²SCAN+rVV10 single point of a molecule in our DFT code, with a search for lower electronic states (5 atoms): 21 s on 8 vCPUs (AMD EPYC).", "r²SCAN+rVV10 search for saddles and their ends in our DFT code, with the learned potential PET-MAD choosing the steps (163 atoms): 1,955 s on 16 vCPUs (AMD EPYC).", "rev-vdW-DF2 single point of a molecule in our DFT code, with a search for lower electronic states (5 atoms): 11 s on 8 vCPUs (AMD EPYC).", "RPBE single point of a molecule in our DFT code, with a search for lower electronic states (5 atoms): 7 s on 8 vCPUs (AMD EPYC).", "HSE06-D3(BJ) single point of a molecule in our DFT code, with a search for lower electronic states (5 atoms): 16 s on 8 vCPUs (AMD EPYC).", "ωB97M-V single point of a molecule in our DFT code, with a search for lower electronic states (5 atoms): 42 s on 8 vCPUs (AMD EPYC).", "rev-vdW-DF2 single point in our DFT code, with a search for lower electronic states (158 atoms): 109 s on 16 vCPUs (AMD EPYC).", "RPBE single point in our DFT code, with a search for lower electronic states (158 atoms): 95 s on 16 vCPUs (AMD EPYC).", "HSE06-D3(BJ) single point in our DFT code, with a search for lower electronic states (158 atoms): 23 s on one H200.", "ωB97M-V single point in our DFT code, with a search for lower electronic states (158 atoms): 88 s on one H200.", "rev-vdW-DF2 single points on 3 structures in our DFT code, with a search for lower electronic states (163 atoms): 425 s on 16 vCPUs (AMD EPYC).", "RPBE single points on 3 structures in our DFT code, with a search for lower electronic states (163 atoms): 414 s on 16 vCPUs (AMD EPYC).", "HSE06-D3(BJ) single points on 3 structures in our DFT code, with a search for lower electronic states (163 atoms): 89 s on one H200.", "ωB97M-V single points on 3 structures in our DFT code, with a search for lower electronic states (163 atoms): 263 s on one H200.", "r²SCAN+rVV10 force constants by finite differences in our DFT code, 4 runs (158 to 163 atoms): 536 to 1,571 s each on 16 vCPUs (AMD EPYC).", "r²SCAN+rVV10 force constants by finite differences in our DFT code (5 atoms): 58 s on 8 vCPUs (AMD EPYC)."]}